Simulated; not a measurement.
{"property": "capture of carriers at a defect's level", "host": "monoclinic HfO₂", "formula": "HfO2", "space_group": "P2_1/c", "defect": "Si on a site of Hf next to W on a site of Hf", "symbol": "Si_Hf–W_Hf", "level": "(+3/+2)", "series": ["Capture at the levels of Si_Hf–W_Hf in monoclinic HfO₂", "Capture at the (+3/+2) level of Si_Hf in monoclinic HfO₂, alone and with a neighbouring defect", "Capture at the (+3/+2) level of W_Hf in monoclinic HfO₂, alone and with a neighbouring defect"], "method": "Every value is calculated by DFT, and not measured, in our plane-wave PAW DFT code. Each is under its method's name: the screened hybrid HSE06; DD-r²SCAN, which is r²SCAN with a share of 1/ε∞ = 0.22 of unscreened exact exchange; the middle-range hybrid HISS; or plain r²SCAN, whose gap is too narrow. The cell has 144 sites, on r²SCAN's lattice, with one mean-value k-point and smooth cutoffs centred on 510 eV (HSE06 and HISS) and 540 eV (DD-r²SCAN and r²SCAN). Each charge's start came from a search of many sites, shapes and spins in r²SCAN and HSE06, on an earlier build. HSE06 relaxed those starts. To find two states that a downhill path joins, one charge's structure is then given the other charge and relaxed. Each method relaxed both states at those spins, and followed each along the line through the minima, with closed shells kept unpolarised. Lower electronic states were searched for at both minima's structures, and not at the other points. The points take a looser SCF tolerance than the default, which moved a test's energy by under 0.2 meV. Where the carrier leaves its orbital on the defect, the difference of the two curves is extended as a straight line. Levels have Kumagai and Oba's correction (Phys. Rev. B 89, 195205), and count from that method's own band edges. The ions beyond the cell are added, as a second vibration that a point charge displaces, to the relaxation energies, Huang–Rhys factors, light, barriers and cross-sections. Cross-sections follow Alkauskas, Yan and Van de Walle (Phys. Rev. B 90, 075202), on each method's anharmonic curves. All take HSE06's electron–phonon coupling with the bands within 26 meV of the edge, uncorrected for the cell's charge, and a point charge's Sommerfeld factor at HSE06's harmonic mean mass. That analysis is by our own code. There is no spin–orbit coupling, dispersion term, vibrational entropy or narrowing of the gap by vibrations.", "lab_check": {"result": "This kind missed most of the marks that were set before it was compared with measurements. Only its levels passed. The figures are HSE06's, mostly for Si, Ge and GaN, and no gate oxide or silicon nitride was checked.", "levels": "Passed in HSE06 and DD-r²SCAN, and missed in the other two. 55 of 57 were found, and missed by 0.13 eV on average (10% of the gap), and by up to 0.67. DD-r²SCAN's missed by 0.13, HISS's by 0.18 and r²SCAN's by 0.28. Differences within a host missed by 0.14 eV, which is 90% of their mean size, though those over 0.2 eV had the right sign in 93% of pairs. The only three in oxides (Ga₂O₃ and ZnO) were all about 0.4 eV too shallow (34 to 71% of their depth). HSE06's gaps of GaN and AlN are 8% too narrow, and the other hybrids' 5 to 16% too wide. Oxides' gaps may be further off.", "relaxation_energies": "Missed. 20 were too large by 0.17 eV on average (53% of the measured mean), as an offset and not a factor, and the other hybrids' were larger still. In GaN about 0.07 eV of that comes from how the measured ones are defined. Changes within a host were good to 28%, and those over 0.1 eV had the right sign in 96% of pairs. Ten phonon energies were 37% too low, largely as they leave out the ions beyond the cell.", "light": "Missed. All 16 energies were too low, by 0.45 eV on average (17%; DD-r²SCAN's missed by 12% and HISS's by 11%) and by up to 1.3 in ZnO, though changes over 0.2 eV within a host all had the right sign. Ten widths in GaN were within 11% on average, but their order was unreliable.", "cross_sections": "Missed badly. 30 of 44 got a value. The 16 that release under three times their relaxation energy were off by a median factor of 10, and by up to 10⁵. The other 14 were off by a median factor of about 6,000, and by up to 10¹⁰ or more, nearly all too low, as were all 7 at attractive centres.", "barriers": "Missed. The cross-sections' own had a value for only 11, which missed by 0.02 eV on average, or as much as their size. Of the 16 classical barriers on the curves, 8 were under 0.1 eV, and the rest were 0.12 to 2.3 eV. So a high barrier or a small cross-section here doesn't show that the real capture is slow."}, "known_error": "A random sample, of 69 levels of 25 defects, was repeated in HSE06 in a cell about twice as large, at one k-point. In gaps over 2 eV the levels moved by 0.3% of the gap on average, the relaxation energies by 1.5% of their mean and the barriers by 5% of theirs. In narrower gaps those were 1.3%, 7% and 27%, the last mostly in a few cases. Cross-sections typically moved under twofold, but at worst by over 10⁵ (in Ge). By the later, fuller set of those repeats, about one in nine distances between the minima, and one in seven Huang–Rhys factors, moved by 10% or more. Searching 26 crossings in all coordinates changed their barriers by about 20% of their mean, and lowered 5 by over 0.1 eV. In a small cell, VASP's HSE06 repeated 172 sums of the two relaxation energies to 0.3% of their mean in the wider gaps, and to 0.5% in the narrower. In one more it ended in another electronic state, and was 55% higher. A barrier that rests on an extended curve is rough. Searching 61 defects again, with three times the random moves, found a lower state at 7 of their 183 stable charges (4%).", "definitions": "Q is the mass-weighted distance along the straight line from the higher charge's minimum (x = 0) to the lower's (x = 1). A charge's relaxation energy is its energy at the other's structure above its own minimum. Its phonon energy is from the cell's curvature along Q about that minimum, and its Huang–Rhys factor counts the phonons in its relaxation. A barrier on the curves is the least classical energy at which the two states meet, with the carrier at its band's edge. Tunnelling or a crossing off the line can make a real activation energy far lower, and a repulsive centre's field adds to it. Marcus's is (released − λ)²/4λ, for the mean relaxation energy λ, where the two are within twofold. A capture is inverted if it releases more than the final charge's relaxation energy. Light's energies are vertical ones, between the level and that band's edge. They're given where they lie in the gap and both charges keep the carrier on the defect, and don't show that it glows. A width is at half height, for a Gaussian. It takes one vibration along the line for all those in the cell, and so is narrower than they would give wherever soft and stiff ones both take part. A cross-section is for direct capture by many phonons alone, into one final structure, and is the coefficient over √(3kT/m), with the density-of-states mass. It leaves out capture through excited or hydrogen-like states, other vibrations, Auger capture and light, so a real one can be far larger. The carrier is taken to be in its band, though many oxides trap holes by themselves. A host's atom between the sites, with an empty site beside it, has sometimes just swung aside by about 1 Å, with its bonds whole. A small v is a vacancy.", "notes_with_values_in_HSE06_unless_they_name_another_method": ["In this host HSE06 traps a hole with no defect, about 0.11 eV from its band's edge. So a defect binds one only by as much as its level is deeper than that.", "Some of these results are doubtful; see the notes after them."], "band_gap_eV": {"HSE06": 5.72, "DD-r²SCAN": 6.58, "HISS": 6.58, "r²SCAN": 4.59}, "level_above_valence_band_eV": {"HSE06": 0.23, "DD-r²SCAN": 0.69, "HISS": 0.65, "r²SCAN": -0.37}, "distance_between_the_minima_u½Å": {"HSE06": 3.37, "DD-r²SCAN": 3.42, "HISS": 3.5, "r²SCAN": 2.97}, "longest_move_of_an_atom_Å": {"HSE06": 0.25, "DD-r²SCAN": 0.21, "HISS": 0.19, "r²SCAN": 0.21}, "part_of_each_relaxation_energy_from_ions_beyond_the_cell_eV": 0.28, "states": [{"charge": 3, "net_spin_μB": 1, "structure_in_HSE06": "One Si lies 0.54 Å from a 7-fold site of Hf, with 4 O at 1.63 to 1.69 Å. One W lies on a 7-fold site of Hf, with 7 O at 1.84 to 2.18 Å. Those two atoms are 3.87 Å apart. Of the host's other atoms, these have drawn apart: Hf–O from 2.24 to 3.07 Å.", "relaxation_is_a_rough_one_from_an_extended_curve_in": "HSE06, DD-r²SCAN and r²SCAN", "relaxation_energy_eV": {"HSE06": 1.12, "DD-r²SCAN": 1.25, "HISS": 1.33, "r²SCAN": 1.01}, "phonon_energy_meV": {"HSE06": 26, "DD-r²SCAN": 27, "HISS": 28, "r²SCAN": 24}, "Huang_Rhys_factor": {"HSE06": 35.0, "DD-r²SCAN": 39.0, "HISS": 42.0, "r²SCAN": 34.0}}, {"charge": 2, "net_spin_μB": 0, "structure_in_HSE06": "One Si lies 0.52 Å from a 7-fold site of Hf, with 4 O at 1.63 to 1.71 Å. One W lies on a 7-fold site of Hf, with 7 O at 1.84 to 2.21 Å. Those two atoms are 3.84 Å apart.", "relaxation_energy_eV": {"HSE06": 1.5, "DD-r²SCAN": 1.48, "HISS": 1.54, "r²SCAN": 1.19}, "phonon_energy_meV": {"HSE06": 30, "DD-r²SCAN": 30, "HISS": 30, "r²SCAN": 30}, "Huang_Rhys_factor": {"HSE06": 43.0, "DD-r²SCAN": 43.0, "HISS": 45.0, "r²SCAN": 34.0}}], "electron_capture": {"reaction": "Si_Hf–W_Hf(+3) + e⁻ → Si_Hf–W_Hf(+2)", "centre": "attractive", "energy_released_eV": {"HSE06": 5.49, "DD-r²SCAN": 5.89, "HISS": 5.93, "r²SCAN": 4.96}, "barrier_rests_on_an_extended_curve_in": "HSE06", "barrier_on_the_curves_eV": {"DD-r²SCAN": "over 2.5", "HISS": "over 2.5"}, "Marcus's_barrier_eV": {"HSE06": "over 2.5", "DD-r²SCAN": "over 2.5", "HISS": "over 2.5", "r²SCAN": "over 2.5"}, "emitted_light_eV": {"HSE06": 3.99, "DD-r²SCAN": 4.41, "HISS": 4.39, "r²SCAN": 3.77}, "its_width_at_0_K_eV": {"HSE06": 0.6, "DD-r²SCAN": 0.58, "HISS": 0.58, "r²SCAN": 0.55}, "doubts_on_the_cross_section": "In HSE06 the capture releases over three times its relaxation energy, where one vibration gives far too little, and other routes usually take over. The coupling along the line is very weak, as it is where symmetry forbids it, so other vibrations, or a band just past the edge, may carry the capture. An attractive centre often captures much faster through its hydrogen-like states.", "direct_multiphonon_cross_section_at_300_K_cm²": {"HSE06": "under 1e-24", "DD-r²SCAN": "under 1e-24", "HISS": "under 1e-24", "r²SCAN": "under 1e-24"}, "in_HSE06": {"coupling_eV_per_u½Å": 0.0029, "coupling_taken_at": "Si_Hf–W_Hf(+3)", "Sommerfeld_factor_at_300_K": 31.0}}, "hole_capture": {"reaction": "Si_Hf–W_Hf(+2) + h⁺ → Si_Hf–W_Hf(+3)", "centre": "repulsive", "energy_released_eV": {"HSE06": 0.23, "DD-r²SCAN": 0.69, "HISS": 0.65, "r²SCAN": -0.37}, "barrier_rests_on_an_extended_curve_in": "DD-r²SCAN and r²SCAN", "barrier_on_the_curves_eV": {"DD-r²SCAN": 0.07}, "Marcus's_barrier_eV": {"HSE06": 0.22, "DD-r²SCAN": 0.08, "HISS": 0.11, "r²SCAN": 0.49}, "absorbed_light_that_frees_the_carrier_eV": {"HSE06": 1.73, "DD-r²SCAN": 2.17, "HISS": 2.18, "r²SCAN": 0.82}, "doubts_on_the_cross_section": "A point charge overstates the repulsion of so heavy or weakly screened a carrier.", "direct_multiphonon_cross_section_at_300_K_cm²": {"HSE06": 1.2e-23, "DD-r²SCAN": 3.1e-21, "HISS": 8.1e-22, "r²SCAN": "under 1e-24"}, "its_range_among_the_hybrids_in_decades": 2.4, "in_HSE06": {"coupling_eV_per_u½Å": 0.013, "coupling_taken_at": "Si_Hf–W_Hf(+3)", "Sommerfeld_factor_at_300_K": 6.9e-06, "coefficient_at_300_K_cm³_per_s": 7.6e-17, "cross_section_cm²": {"150 K": "under 1e-24", "450 K": 5e-22}, "its_activation_energy_near_300_K_eV": 0.27}}, "agreement_between_methods": {"the_level_lies": {"in the gap's lower half": "HSE06, DD-r²SCAN and HISS", "outside the gap": "r²SCAN"}, "the_lower_barrier_on_the_curves_is": {"the hole's": "HSE06, DD-r²SCAN, HISS and r²SCAN"}, "the_electron's_capture_is": {"inverted": "HSE06, DD-r²SCAN, HISS and r²SCAN"}, "the_hole's_capture_is": {"not inverted": "HSE06, DD-r²SCAN, HISS and r²SCAN"}, "range_of_λ_among_the_hybrids_as_percent_of_its_mean": 9}, "atoms_in_HSE06": {"orbital_that_takes_the_carrier": "By Löwdin's projections at x = 0.5 and one k-point, which can make like atoms differ, it has 54% on O10 (mostly p), 17% on O3 (mostly p) and 10% on O9 (mostly p), and 2% on the half of the atoms that is furthest from the defect.", "bonds_and_near_distances_that_change_most_Å_from_+3_to_+2": ["O3–O10 2.25 → 2.58", "Hf4–O3 3.075 → 2.822", "O3–Hf2 2.599 → 2.401", "O10–W1 2.141 → 1.970", "Hf1–O10 2.241 → 2.138", "O6–W1 1.842 → 1.906", "Hf3–O13 2.093 → 2.153"], "columns": "atom | place at x = 0, in Å from the defect's middle | move to x = 1, in Å | moments at x = 0 and 1, in μB | Bader charges likewise", "nearest_atoms": ["Si1 | 1.41 -1.31 0.17 | -0.02 -0.10 -0.04 | 0.01 0.00 | 3.29 3.28", "W1 | -1.41 1.31 -0.17 | 0.05 -0.07 -0.06 | -0.01 0.00 | 3.23 3.25", "O1 | 2.62 -2.38 0.42 | 0.02 -0.04 0.02 | 0.01 0.00 | -1.53 -1.53", "O2 | 1.98 0.04 -0.57 | -0.01 -0.09 -0.02 | 0.00 0.00 | -1.54 -1.55", "O3 | 0.31 -2.04 -0.86 | 0.04 -0.25 -0.01 | 0.24 0.00 | -1.41 -1.56", "O4 | 1.42 -0.77 1.77 | -0.02 -0.04 -0.03 | 0.00 0.00 | -1.53 -1.52", "O5 | -0.95 0.03 1.06 | -0.04 -0.02 0.03 | 0.01 0.00 | -1.18 -1.20", "O6 | -2.48 2.68 0.45 | 0.03 -0.03 -0.01 | 0.00 0.00 | -1.21 -1.25", "O7 | -2.99 0.28 -0.47 | 0.01 -0.02 -0.02 | 0.00 0.00 | -1.24 -1.25", "O8 | 0.10 2.29 -1.07 | 0.01 0.06 -0.04 | 0.00 0.00 | -1.31 -1.33", "O9 | -2.06 1.87 -2.04 | -0.10 0.13 0.01 | 0.07 0.00 | -1.27 -1.31", "O10 | -0.52 -0.06 -1.55 | 0.00 0.11 0.00 | 0.63 0.00 | -0.91 -1.28", "O11 | -0.27 2.33 1.38 | 0.04 -0.04 -0.03 | 0.00 0.00 | -1.35 -1.35", "O12 | -0.35 -3.00 1.50 | -0.01 0.01 0.03 | 0.01 0.00 | -1.36 -1.36", "Hf1 | 1.33 0.81 -2.45 | -0.06 -0.01 0.02 | 0.00 0.00 | 2.78 2.78", "Hf2 | -1.35 -3.90 -0.14 | 0.05 0.04 -0.01 | 0.00 0.00 | 2.78 2.79", "Hf3 | -0.95 -1.72 -2.87 | 0.03 0.06 0.08 | 0.00 0.00 | 2.78 2.79", "Hf4 | 1.40 -4.43 -2.46 | -0.02 0.03 0.02 | 0.00 0.00 | 2.74 2.75", "O13 | -1.66 -2.42 -4.71 | 0.01 0.02 0.04 | 0.00 0.00 | -1.35 -1.35"]}, "curves_in_HSE06": {"columns": "x | Q in u½Å | the cell's energy in eV above its own minimum, of Si_Hf–W_Hf(+3) | of Si_Hf–W_Hf(+2). Brackets mark a point that the curve leaves out, as one charge's electrons are changing their state there or before it, and a dash one that wasn't obtained.", "points": ["-1.53 | -5.17 | 2.620 | (7.568)", "-1.15 | -3.88 | 1.417 | 5.577", "-0.77 | -2.60 | 0.614 | 3.801", "-0.39 | -1.31 | 0.151 | 2.337", "0.00 | 0.00 | 0.000 | 1.215", "0.25 | 0.84 | 0.058 | 0.686", "0.50 | 1.69 | 0.225 | 0.307", "0.75 | 2.53 | 0.479 | 0.077", "1.00 | 3.37 | (0.594) | 0.000", "1.34 | 4.51 | (0.720) | 0.145", "1.68 | 5.68 | (1.156) | 0.608", "2.03 | 6.85 | (1.929) | 1.411", "2.38 | 8.03 | (3.099) | 2.615"]}, "host_crystal": {"primitive_cell_Å": ["5.1136 0.0000 -0.0068", "0.0000 5.1816 0.0000", "-0.8647 0.0000 5.2237"], "supercell_matrix": [[-1, 2, -1], [1, 2, 1], [2, -1, -1]], "nearest_image_Å": 12.4, "means_over_directions_in_r²SCAN": {"optical_permittivity": 4.55, "static_permittivity": 17.6, "mean_longitudinal_optical_phonon_meV": 83}, "masses_of_one_band_and_valley_in_HSE06": {"electron": {"density_of_states": 1.6, "harmonic_mean": 1.3}, "hole": {"density_of_states": 3.1, "harmonic_mean": 2.7}}}, "notes_on_the_results": {"notes_with_values_in_HSE06_unless_they_name_another_method": ["The search for starts, in HSE06 or r²SCAN, met a state well under its own lowest Si_Hf–W_Hf(+3), at this charge or another, in which the host had rearranged further or another defect had formed. That state wasn't taken as a start.", "In r²SCAN the level lies outside the gap, so one of the two charges would give up its carrier to a band.", "With no defect, this host traps two holes in HSE06 as an O–O bond, and this level is little deeper than that, if at all. "]}, "run_times": ["HSE06 relaxation and search for lower electronic states in our DFT code, 3 runs (144 atoms): 28 to 35 s each on one H100.", "HSE06 in our DFT code: both charges' relaxations, the points of both curves, and the searches for lower electronic states (144 atoms): 313 s on one H100.", "HSE06 relaxation of the perfect supercell, and band edges in the primitive cell, in our DFT code (144 atoms): 19 s on one H200.", "HSE06 electron–phonon couplings with the band edges in our DFT code (144 atoms): 114 s on one H100.", "DD-r²SCAN in our DFT code: both charges' relaxations, the points of both curves, and the searches for lower electronic states (144 atoms): 343 s on one H100.", "DD-r²SCAN relaxation of the perfect supercell, and band edges in the primitive cell, in our DFT code (144 atoms): 17 s on one H200.", "HISS in our DFT code: both charges' relaxations, the points of both curves, and the searches for lower electronic states (144 atoms): 286 s on one H100.", "HISS relaxation of the perfect supercell, and band edges in the primitive cell, in our DFT code (144 atoms): 49 s on one H200.", "r²SCAN in our DFT code: both charges' relaxations, the points of both curves, and the searches for lower electronic states (144 atoms): 1,564 s on 32 vCPUs (AMD EPYC 9755).", "r²SCAN relaxation of the perfect supercell, and band edges in the primitive cell, in our DFT code (144 atoms): 20 s on 32 vCPUs (AMD EPYC)."]}